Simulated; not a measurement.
{"material": "amorphous Ge₃₂Se₂₈Te₂₁S₁₉", "nominal_atomic_percent": {"Ge": 32.0, "S": 19.0, "Se": 28.0, "Te": 21.0}, "how_its_cells_were_made": "A learned potential (a NEP) cooled 6 melts of about 100 atoms (starting temperature 1200 K) at 0.7 K/ps, under 0.3 GPa, and another, PET-MAD, annealed them. VASP, in r²SCAN+rVV10 without spin, then relaxed each glass's atoms and volume at 0 K. The melts were cooled under a load, which was chosen to bring six trial glasses near their measured densities. So fast a quench leaves more disorder than a real glass has, and the composition may really crystallise or unmix.", "cell": "Number 6 of 6. One cell's values scatter about the glass's.", "atoms_in_the_cell": {"Ge": 32, "S": 19, "Se": 28, "Te": 21}, "structure": {"method": "A learned potential's quench, last relaxed in r²SCAN+rVV10 by our DFT code.", "cubic_cell_side_angstrom": 14.561, "positions_angstrom": {"Ge": [[8.68, 6.58, 14.47], [5.21, 10.93, 11.31], [13.35, 2.5, 2.13], [8.71, 10.53, 6.75], [11.32, 12.54, 13.4], [3.41, 4.12, 13.19], [5.27, 6.23, 5.78], [0.12, 9.85, 5.94], [8.18, 13.54, 4.49], [1.05, 3.82, 10.74], [4.57, 1.9, 0.98], [2.37, 10.44, 13.08], [11.42, 14.05, 2.19], [11.22, 14.24, 10.12], [12.99, 6.06, 11.1], [11.04, 8.93, 5.78], [0.11, 11.52, 0.92], [5.66, 5.4, 1.01], [12.05, 5.67, 0.5], [1.36, 0.34, 0.68], [12.22, 1.5, 4.74], [6.93, 5.08, 7.86], [5.74, 8.42, 8.46], [4.88, 13.28, 6.27], [4.31, 13.16, 14.06], [1.29, 0.93, 9.26], [13.89, 3.06, 7.52], [6.61, 1.8, 6.8], [11.17, 8.51, 13.05], [3.94, 7.76, 11.51], [12.99, 6.57, 7.55], [8.8, 0.58, 12.03]], "S": [[6.91, 5.44, 13.73], [4.85, 2.42, 13.41], [3.01, 11.39, 11.17], [2.66, 2.89, 9.6], [5.51, 8.44, 6.24], [4.68, 5.13, 7.67], [2.42, 2.0, 1.75], [9.63, 6.99, 12.48], [0.08, 5.09, 7.0], [12.92, 8.22, 11.65], [7.37, 5.41, 5.68], [5.64, 8.96, 12.33], [0.58, 5.98, 10.45], [1.14, 13.14, 2.08], [14.32, 1.66, 3.96], [0.32, 11.3, 13.29], [11.19, 2.3, 2.88], [10.47, 9.48, 7.84], [10.23, 14.36, 13.91]], "Se": [[1.96, 8.16, 12.75], [12.23, 11.67, 0.96], [11.65, 2.57, 6.78], [7.44, 6.93, 9.27], [7.74, 3.0, 8.57], [3.79, 10.99, 0.33], [13.77, 2.48, 9.9], [6.46, 14.21, 7.81], [11.87, 13.67, 4.77], [11.59, 5.63, 9.21], [1.15, 3.45, 13.07], [12.93, 13.41, 11.81], [0.86, 1.46, 6.82], [11.76, 6.68, 5.54], [5.94, 3.35, 2.26], [9.9, 5.04, 1.32], [3.91, 0.37, 4.91], [10.57, 1.84, 10.75], [9.07, 9.45, 4.61], [12.64, 10.38, 4.78], [13.7, 1.11, 0.19], [0.7, 9.41, 1.82], [3.51, 8.27, 9.22], [9.14, 13.18, 10.49], [5.37, 14.26, 1.31], [2.4, 14.32, 13.19], [6.08, 12.83, 12.48], [3.37, 5.6, 0.45]], "Te": [[12.13, 4.32, 12.81], [14.17, 8.83, 8.38], [6.53, 10.85, 9.03], [0.92, 12.34, 6.33], [7.98, 8.79, 0.95], [13.98, 4.97, 2.08], [4.13, 2.47, 6.4], [6.1, 7.42, 2.56], [9.85, 13.12, 6.47], [12.2, 8.22, 0.85], [7.92, 1.55, 4.56], [1.77, 7.93, 5.06], [13.04, 13.45, 8.29], [9.89, 10.65, 12.37], [3.29, 11.71, 7.64], [2.7, 9.86, 3.38], [8.94, 13.14, 2.1], [4.35, 5.25, 11.1], [6.22, 11.84, 4.57], [13.22, 11.3, 10.05], [3.6, 5.74, 3.97]]}}, "density": {"method": "The volume that VASP's r²SCAN+rVV10 gave after the learned potential's quench.", "known_error": "It was about 4% under the measured density in 32 chalcogenide glasses and films.", "g_per_cm3": 4.21}, "thermal_conductivity": {"method": "Calculated by the harmonic theory of Allen and Feldman, in r²SCAN+rVV10 without spin, by our plane-wave PAW DFT code. That relaxed the cell's atoms again at its volume, to 0.003 eV/Å, and found its force constants by perturbation theory, at 300 eV and Γ. They were interpolated to 4×4×4 wavevectors, with the long-ranged forces of the Born charges. A mode's diffusivity sums its couplings to the others by the heat flux, and we gave that sum's delta function a Gaussian's standard deviation of 0.44 meV, which is four spacings of the lower half of the modes. The modes have Bose–Einstein statistics, and the structure is frozen at every temperature. Anharmonicity, the long free paths of sound waves, any electrons' heat and a film's interfaces are left out.", "known_error": "It usually reads low, and it failed its check on changes. For about 35 chalcogenide glasses and films at room temperature, it gave a median of about 0.75 of the measured value, and 0.6 to 1.15 for eight in ten. Most bulk selenides read about 0.7, as did Ge₂Sb₂Te₅, the best-measured film, while one laboratory's films and two Te-rich glasses mostly read high. It followed the changes among bulk Ge–Ga–Se glasses, but among like tellurides it did worse than assuming none. Other temperatures are unchecked, and many such glasses soften or crystallise below 600 K.", "at_300_k_w_per_m_k": 0.134, "along_x_y_and_z_at_300_k_w_per_m_k": [0.11, 0.166, 0.127], "by_temperature_w_per_m_k": {"100 K": 0.12, "150 K": 0.128, "200 K": 0.131, "250 K": 0.133, "300 K": 0.134, "400 K": 0.135, "500 K": 0.136, "600 K": 0.136}}, "dielectric_response": {"method": "Perturbation theory in r²SCAN+rVV10 by our DFT code, on one shifted k-point, with the ions' part from the harmonic modes at Γ. One soft mode can dominate that part in a cell.", "known_error": "These weren't checked against measurements, and defect levels in a quenched cell's gap can inflate them. In 99 chalcogenide cells the electronic constant was a median 6% above that of a method in VASP, and the static one 9%. In this cell, the program warned that the k-points may be too few for this response.", "electronic_dielectric_constant": 7.64, "static_dielectric_constant": 12.9, "mean_born_charges_e": {"Ge": 2.35, "S": -1.66, "Se": -1.35, "Te": -0.28}}, "run_times": ["r²SCAN+rVV10 relaxation, perturbation theory with a field and Allen–Feldman sums in our DFT code (100 atoms): 980 s on 16 vCPUs (AMD EPYC)."]}